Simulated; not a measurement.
{"formula": "BaNiO2", "space_group": "Cmcm", "property": "point defect", "of": {"defect": "interstitial Ba"}, "method": {"name": "r²SCAN supercell at one k-point, searched from several starting structures in PBEsol, relaxed in VASP, given its energies by single points in our DFT code, corrected for its size, and set against HSE06's band edges", "program": "VASP 6.6.1 for the supercells' structures, with our DFT code for their energies, our DFT code for the band edges and the permittivity, and pydefect 0.10.1 for the correction", "known_error": "This sort of defect wasn't checked systematically, but donors' levels deeper than 0.1 eV were 0.4 eV from measured ones on average, and anion vacancies' 0.6 eV; formation energies were 0.5 eV off for Schottky and Frenkel pairs, nearly all in halides, and a like calculation of neutral oxygen vacancies was 0.8 eV off. All those tests but the oxygen vacancies' had VASP's energies for the supercells, and not our DFT code's. The cells weren't relaxed again in our DFT code, which would usually change the energies only slightly. A capture's relaxation and emission peak are more sensitive to that."}, "notes": ["Charges from +2 to 0 were calculated, in a supercell of 48 atoms whose images lie 9.5 Å apart. There, at one mean-value k-point, away from Γ, VASP relaxed six defect structures with PBEsol, and then, with r²SCAN, the best at each charge that the defect held. A relaxation stops, often at its first step in the second functional, once it is predicted to gain under 4 meV more in the first or 8 meV in the second, and that gain is counted. One that runs out of steps may have up to 50 meV left. The size correction (after Kumagai and Oba) uses a static permittivity of 11 to 74 by axis.", "O₂ is taken as no richer than at 1000 K and 1 bar, and all else is at 0 K."], "caution": "Some of these results are doubtful; see the notes after them.", "values": {"host_band_gap_eV": 2.68, "stable_charges": [2, 1, 0], "further_charges_may_be_stable": true, "transition_levels": [{"charges": "+2/+1", "above_valence_band_eV": 1.55, "below_conduction_band_eV": 1.13}, {"charges": "+1/0", "above_valence_band_eV": null, "below_conduction_band_eV": null}], "formation_energy_with_fermi_level_at_valence_band_top_eV": {"+2": 2.04, "+1": 3.59, "0": null}, "formation_energy_with_fermi_level_in_mid_gap_eV": 4.72, "growth_for_these_energies": {"favours_the_defect": "most", "chemical_potentials_from_elements_at_0_K_eV": {"Ba": -2.79}, "in_equilibrium_with": ["elemental Ni", "solid BaO from the Materials Project"]}, "opposite_growth": {"chemical_potentials_from_elements_at_0_K_eV": {"Ba": -4.38}, "in_equilibrium_with": ["solid NiO from the Materials Project", "solid BaNiO₃ from the Materials Project"], "adds_to_formation_energy_eV": 1.59}, "unpaired_electrons": {"+2": 0, "+1": 1}, "capture_of_a_carrier": {"charge_before": 1, "captures": "hole", "zero_phonon_line_eV": 1.55, "relaxation_energy_eV": null, "mean_phonon_energy_meV": null, "huang_rhys_factor": null, "classical_barrier_to_nonradiative_capture_eV": null, "emission_peak_if_radiative_eV": null, "emission_width_at_300_K_eV": null}}, "structure": {"cell": {"a": 5.707, "b": 9.254, "c": 4.75}, "sites": [["Ba", "4c", 0, 0.3449, 0.25], ["Ni", "4a", 0, 0, 0], ["O", "8g", 0.2192, 0.0795, 0.25]], "relaxed_in": "r²SCAN", "starting_structure": "a calculated one from the Materials Project"}, "ground_state": {"method": "r²SCAN", "program": "our DFT code", "energy_above_hull_meV_per_atom": 0, "magnetic_order": "none"}, "notes_on_the_results": {"notes": ["Aligned by the mean electrostatic potential, HSE06's valence-band top lies 1.36 eV below r²SCAN's, and its conduction-band bottom 0.50 eV above r²SCAN's, whose gap is 0.82 eV with the supercell's settings. Unless it is said below, a deep level stays put while those edges move, so its depth changes by that edge's shift.", "The formation energies and levels are from single points in our DFT code with r²SCAN, at the same k-point, on the structures that VASP relaxed: the perfect cell's and the defect's at charges of +2 and +1. The elements' energies are our DFT code's too, as the chemical potentials are. The structures, the spins, the orbitals that decide which states count, the band masses and the relaxation that follows a capture are VASP's. So are r²SCAN's own gap and band edges above.", "The level (+1/0) isn't given: a further electron may well be held like the one before it, but this method can't show how deeply. It isn't known whether the defect can turn negative.", "At a charge of +2, it has 2 O at 2.40 Å and 2 Ni at 2.68 Å. At a charge of +1, with one unpaired electron and 79% of the atoms' spin on one Ni, it has 4 O at 2.44 to 2.83 Å and 2 Ni at 2.66 Å.", "From its element at 0 K, whatever else that would form, it costs 2.79 eV less.", "At a charge of +1 the defect can capture a hole from the valence-band top, which frees 1.55 eV. The energy that the atoms then give to phonons is uncertain, since before they move the captured carrier may lie partly in a band, so it isn't given, and nor is what follows from it. Any error in HSE06's gap passes into these energies.", "These numbers aren't settled, and are only for information. With the Fermi level at the valence-band top, the formation energy came out at 6.23 eV or less at a charge of 0. A bound isn't a run's energy, but that of the next charge with a weakly bound carrier added.", "Only its likeliest places were calculated, so a lower one may have been missed. Only the nearest neighbours are listed, so longer bonds may be left out. The host's Ni may turn high-spin beside a defect, which wasn't sought, so lower states may have been missed. In such a compound of Ni, HSE06's gap may be too wide as well as too narrow, and the levels' depths err with it. The edges' error also passes into the formation energies of charged states, and of those with a shallow or localised carrier.", "The remaining notes are on the crystal's structure and ground state.", "At its size, the gap in r²SCAN is typically 20 to 40% too narrow, by our tests, and can be under half the real one."]}, "run_times": {"this_property": ["Our DFT code, r²SCAN single point, 4 runs: from 6 s (8 atoms, 72 k-points) to 1.8 min (49 atoms, 1 k-point, spin-polarised, charged cell) on 4 vCPUs, summing to 2.3 min.", "Our DFT code, HSE06 single point with band energies (8 atoms, 126 k-points, bands at 5 k-points): 72 s on 16 vCPUs (AMD EPYC).", "Our DFT code, r²SCAN single point with band energies (8 atoms, 180 k-points, bands at 4 k-points): 7 s on 4 vCPUs (AMD EPYC).", "Our DFT code, r²SCAN DFPT Γ-point phonons, permittivity and Born charges with their ground state (8 atoms, 216 k-points, further k-points of its own for the field's response): 41 s on 16 vCPUs (AMD EPYC).", "Our DFT code, r²SCAN DFPT Γ-point phonons with their ground state (8 atoms, 756 k-points): 35 s on 16 vCPUs (AMD EPYC).", "pydefect, finite-size charge corrections, 8 runs: 2 to 3 s each on 4 vCPUs (AMD EPYC), summing to 19 s.", "Its runs, timed or not, include those on the perfect crystal, and any on an element, but not those behind its hull of competing phases."]}}